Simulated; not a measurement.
{"formula": "La2SnSe4", "space_group": "C2/m", "property": "spin–orbit splittings at the band edges", "method": {"name": "r²SCAN with spin–orbit coupling", "program": "dft", "known_error": "In our tests on 11 semiconductors with no atom heavier than tellurium, r²SCAN's split-off energies were typically 5% under the measured ones (in Carrier and Wei, arXiv:cond-mat/0403409), while its gaps are usually too narrow, and its spin splittings have had only one test against measurement (Sakano et al., arXiv:1205.3005)."}, "notes": ["The bands, and so the gap, were made self-consistent with spin–orbit coupling, with no atom moved.", "The crystal has an inversion, which with time reversal keeps every level twofold, so no band's spins are split.", "Coordinates of k are in the reciprocal axes of the conventional cell.", "The remaining notes are on the crystal's structure and ground state.", "The gap in r²SCAN+rVV10 is typically 20 to 30% too narrow, by our tests."], "values": {"r²SCAN_gap_without_the_coupling_eV": 1.29, "r²SCAN_gap_with_the_coupling_eV": 1.26, "valence_top_at": "zone-boundary point k = (1, 0, 0)", "conduction_bottom_at": "zone-boundary point k = (1, 0, −0.5)", "valence_spin_splitting_meV": 0, "valence_spin_splitting_coefficient_α_eV_Å": 0, "conduction_spin_splitting_meV": 0, "conduction_spin_splitting_coefficient_α_eV_Å": 0}, "structure": {"cell": {"a": 15.11, "b": 4.352, "c": 7.679, "beta": 117.2}, "sites": [["La", "4i", 0.2826, 0, 0.2888], ["Sn", "2a", 0, 0, 0], ["Se", "4i", 0.1224, 0, 0.4307], ["Se", "4i", 0.3574, 0, 0.99]], "relaxed_in": "r²SCAN+rVV10", "starting_structure": "a calculated one from the Alexandria database"}, "ground_state": {"method": "r²SCAN+rVV10", "program": "dft", "energy_above_hull_meV_per_atom": 146, "magnetic_order": "none"}, "notes_on_the_results": {"notes": ["Without the coupling, neither edge is a threefold level that lies clear of the other bands, so no split-off energy is given.", "The remaining notes are on the crystal's structure and ground state.", "Another structure of this formula, one built by analogy in space group I-42d, lies 106 meV per atom below the crystal."]}, "run_times": {"this_property": ["r²SCAN single point, 2 runs (7 atoms): 7 s (48 k-points) and 15 s (200 k-points) on 4 vCPUs.", "r²SCAN single point with band energies, 3 runs (7 atoms, 48 k-points): from 9 s (bands at 11 k-points) to 19 s (bands at 92 k-points) on 4 vCPUs, summing to 38 s.", "r²SCAN+SOC single point with band energies (7 atoms, 48 k-points, with a search for the band edges over many further k-points): 13 s on 16 vCPUs (AMD EPYC).", "Together these used 7.5 vCPU-minutes."]}}